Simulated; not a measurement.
{"formula": "YAl7N8", "space_group": "Cm", "property": "phonon spectrum", "method": {"name": "harmonic phonons by finite displacements in r²SCAN", "program": "The DFT code for the forces and phonopy 4.13 for the interpolation, with our own scripts for the force constants and sums", "known_error": "In our tests of r²SCAN on insulators without moments, the highest optical frequency at Γ, without any longitudinal shift, was typically 1.3% from the measured one (91 crystals) and the entropy at 298 K 1.2% (62), with nine in ten within about 6 and 4%, but one soft polar mode was 30% too low."}, "notes": ["The force constants are from frozen waves at 6 distinct wavevectors, on a superlattice that is at least 12 Å across.", "The LO–TO splitting is from Born charges and ε∞ found by perturbation theory with r²SCAN.", "The optical frequencies at Γ are without the shift of the longitudinal modes.", "The sums over the modes are given whether or not the crystal survives to each temperature, and leave out anharmonicity and thermal expansion.", "An instability between the calculated wavevectors could be missed, as could a weak one to a uniform strain.", "The Debye temperature is that of a Debye spectrum with the same mean frequency, and can lie far from the usual one, which rests on the sound waves.", "The dispersion's lines are in the reciprocal axes of the conventional cell, and run from Γ up to the wave that doubles the primitive cell. A point with * is interpolated, which is least sure for the lowest branches, and can make a real mode imaginary. At ζ = 0 the longitudinal modes have their shift for that direction.", "Wavevectors q are in the reciprocal axes of the conventional cell.", "The remaining notes are on the crystal's structure and ground state.", "The gap in r²SCAN is typically 20 to 30% too narrow, by our tests."], "structure": {"cell": {"a": 10.182, "b": 6.377, "c": 7.505, "beta": 132.21}, "sites": [["Y", "2a", 0, 0, 0], ["Al", "2a", 0.0957, 0, 0.6747], ["Al", "2a", 0.5066, 0, 0.017], ["Al", "2a", 0.5782, 0, 0.6701], ["Al", "4b", 0.2526, 0.2555, 0.5069], ["Al", "4b", 0.3453, 0.2474, 0.1841], ["N", "2a", 0.219, 0, 0.0078], ["N", "2a", 0.285, 0, 0.6752], ["N", "2a", 0.7011, 0, 0.0124], ["N", "2a", 0.7467, 0, 0.6391], ["N", "4b", 0.0348, 0.2706, 0.1953], ["N", "4b", 0.4445, 0.2547, 0.5126]], "relaxed_in": "r²SCAN", "starting_structure": "an ordered model of a disordered alloy, made by putting other elements into a structure from the Materials Project or the Crystallography Open Database and relaxing it with the learned potential PET-OMat"}, "values": {"has_imaginary_modes": false, "highest_frequency_cm-1": 878, "optical_frequencies_at_gamma_cm-1": [148, 154, 166, 227, 265, 272, 275, 278, 289, 297, 300, 304, 342, 378, 471, 477, 495, 511, 513, 518, 527, 555, 559, 572, 578, 582, 592, 593, 607, 609, 615, 631, 639, 644, 649, 655, 666, 680, 689, 696, 708, 718, 747, 750, 777], "highest_longitudinal_frequency_at_gamma_cm-1": 878, "frequencies_at_zone_boundary_cm-1": {"q = (0, 0, 1/2)": [103, 111, 162, 162, 185, 215, 220, 264, 269, 289, 293, 299, 323, 350, 362, 368, 376, 378, 439, 474, 488, 492, 494, 505, 529, 565, 569, 572, 584, 587, 599, 603, 610, 633, 634, 650, 656, 657, 676, 683, 684, 700, 721, 729, 745, 752, 803, 859], "q = (1/2, 1/2, 0)": [105, 119, 173, 192, 202, 235, 247, 259, 286, 305, 320, 323, 336, 339, 352, 357, 378, 387, 432, 438, 449, 463, 490, 501, 531, 565, 573, 586, 588, 595, 598, 615, 618, 625, 633, 640, 646, 655, 670, 688, 697, 707, 728, 735, 750, 767, 814, 830], "q = (1, 0, 1/2)": [110, 115, 166, 175, 175, 206, 213, 259, 264, 278, 296, 305, 310, 325, 338, 349, 375, 400, 470, 474, 484, 485, 504, 524, 545, 554, 572, 583, 588, 592, 601, 602, 615, 620, 634, 642, 643, 664, 667, 678, 687, 698, 706, 748, 756, 768, 779, 826], "q = (1/2, 1/2, 1/2)": [114, 129, 182, 186, 192, 226, 248, 256, 291, 308, 320, 328, 330, 338, 351, 355, 382, 385, 435, 436, 448, 470, 486, 504, 528, 564, 570, 578, 585, 588, 594, 620, 623, 627, 636, 640, 650, 661, 677, 687, 695, 697, 719, 746, 762, 778, 796, 828], "q = (1, 0, 0)": [137, 151, 192, 239, 244, 246, 250, 266, 273, 285, 294, 304, 352, 372, 379, 383, 391, 399, 401, 413, 421, 438, 472, 474, 520, 566, 579, 584, 594, 594, 608, 613, 614, 624, 630, 642, 663, 665, 665, 671, 682, 721, 750, 760, 762, 770, 795, 818]}, "dispersion_cm-1": {"(ζ, 0, 0)": {"ζ = 0": [0, 0, 0, 148, 154, 166, 227, 265, 272, 275, 278, 290, 297, 300, 304, 342, 381, 473, 478, 503, 511, 513, 519, 527, 555, 564, 572, 582, 584, 592, 593, 609, 614, 625, 634, 639, 649, 655, 666, 680, 689, 695, 708, 718, 740, 747, 764, 872], "ζ = 1/2*": [100, 107, 162, 174, 185, 229, 235, 245, 264, 279, 284, 308, 309, 333, 342, 355, 368, 436, 445, 472, 474, 492, 508, 508, 536, 562, 574, 580, 587, 588, 602, 610, 614, 624, 625, 648, 648, 658, 659, 679, 691, 710, 718, 741, 755, 756, 779, 851], "ζ = 1": [137, 151, 192, 239, 244, 246, 250, 266, 273, 285, 294, 304, 352, 372, 379, 383, 391, 399, 401, 413, 421, 438, 472, 474, 520, 566, 579, 584, 594, 594, 608, 613, 614, 624, 630, 642, 663, 665, 665, 671, 682, 721, 750, 760, 762, 770, 795, 818]}, "(0, ζ, 0)": {"ζ = 0": [0, 0, 0, 148, 155, 165, 227, 265, 272, 275, 278, 289, 297, 300, 304, 342, 378, 471, 477, 495, 511, 518, 520, 527, 555, 559, 572, 578, 583, 592, 605, 607, 615, 615, 631, 643, 644, 655, 666, 679, 689, 696, 700, 718, 745, 749, 777, 863], "ζ = 1/2*": [121, 127, 161, 193, 206, 246, 258, 271, 292, 296, 299, 308, 313, 327, 347, 369, 400, 427, 439, 443, 446, 456, 471, 477, 531, 567, 580, 582, 592, 594, 601, 615, 616, 624, 629, 646, 650, 657, 672, 681, 690, 704, 741, 751, 763, 768, 791, 831], "ζ = 1": [137, 151, 192, 239, 244, 246, 250, 266, 273, 285, 294, 304, 352, 372, 379, 383, 391, 399, 401, 413, 421, 438, 472, 474, 520, 566, 579, 584, 594, 594, 608, 613, 614, 624, 630, 642, 663, 665, 665, 671, 682, 721, 750, 760, 762, 770, 795, 818]}, "(0, 0, ζ)": {"ζ = 0": [0, 0, 0, 149, 154, 166, 227, 265, 272, 275, 278, 289, 297, 300, 304, 342, 378, 472, 479, 495, 512, 513, 518, 527, 555, 559, 572, 582, 589, 593, 600, 609, 610, 615, 631, 639, 649, 655, 666, 680, 689, 695, 708, 713, 741, 747, 766, 877], "ζ = 1/4*": [69, 76, 128, 156, 159, 200, 224, 251, 269, 275, 278, 308, 312, 327, 329, 346, 381, 418, 472, 493, 502, 503, 508, 513, 544, 558, 573, 577, 588, 591, 595, 605, 610, 623, 635, 642, 650, 655, 669, 682, 690, 695, 719, 720, 747, 749, 783, 869], "ζ = 1/2": [103, 111, 162, 162, 185, 215, 220, 264, 269, 289, 293, 299, 323, 350, 362, 368, 376, 378, 439, 474, 488, 492, 494, 505, 529, 565, 569, 572, 584, 587, 599, 603, 610, 633, 634, 650, 656, 657, 676, 683, 684, 700, 721, 729, 745, 752, 803, 859]}}, "density_of_states": {"bin_width_cm-1": 50, "percent_of_modes": [0, 1, 4, 5, 5, 8, 8, 6, 4, 7, 4, 12, 12, 10, 6, 6, 2, 0]}, "mean_frequency_cm-1": 489, "mean_frequency_by_element_cm-1": {"Y": 222, "Al": 414, "N": 589}, "debye_temperature_of_the_mean_frequency_K": 938, "widest_gap_cm-1": 0, "zero_point_energy_meV_per_atom": 91.0, "vibrational_free_energy_meV_per_atom": {"50 K": 91, "100 K": 90, "200 K": 86, "298 K": 77, "600 K": 18, "1000 K": -113}, "vibrational_entropy_J_per_K_mol_atoms": {"50 K": 0.3, "100 K": 1.7, "200 K": 6.4, "298 K": 11.8, "600 K": 25.3, "1000 K": 37.0}, "isochoric_heat_capacity_J_per_K_mol_atoms": {"50 K": 0.8, "100 K": 3.7, "200 K": 10.7, "298 K": 15.9, "600 K": 22.0, "1000 K": 23.8}, "isochoric_specific_heat_at_298_K_J_per_g_K": 0.652, "mean_on_site_force_constant_N_per_m": {"Y": 385, "Al": 314, "N": 309}, "rms_displacement_along_one_axis_at_298_K_Å": {"Y": 0.063, "Al": 0.06, "N": 0.064}, "rms_displacement_along_one_axis_at_0_K_Å": {"Y": 0.034, "Al": 0.043, "N": 0.049}, "rms_displacement_by_axis_at_298_K_Å": {"Y": {"a": 0.067, "b": 0.062, "c": 0.065}, "Al": {"a": 0.061, "b": 0.059, "c": 0.06}, "N": {"a": 0.065, "b": 0.063, "c": 0.064}}}, "ground_state": {"method": "r²SCAN", "program": "dft", "energy_above_hull_meV_per_atom": 152, "magnetic_order": "none"}, "notes_on_the_results": {"notes": ["The zone's boundary is listed only where a wave doubles the cell. The softest mode there has 53% of its kinetic energy on Y, 26% on Al and 21% on N, and moves the atoms mostly along b. Y moves furthest.", "The spectrum has no gap wider than 6 cm⁻¹."]}, "run_times": {"this_property": ["r²SCAN single point, 57 runs (16 atoms, 4×4×4 k-mesh): 10 to 14 s each on 4 vCPUs (AMD EPYC), summing to 11 min.", "r²SCAN single point, 180 runs (32 atoms, 32 k-points): 6 to 11 s each on 16 vCPUs (AMD EPYC), summing to 26 min.", "r²SCAN DFPT permittivity and Born charges with their ground state (16 atoms, 45 k-points, further k-points of its own for the field's response): 12 s on 16 vCPUs (AMD EPYC).", "phonopy, phonon spectrum and thermal properties from given force constants (16 atoms): 10 s on 4 vCPUs (AMD EPYC).", "phonopy, phonon density of states from given force constants (16 atoms): 13 s on 4 vCPUs (Intel Xeon).", "phonopy, phonon dispersion from given force constants (16 atoms): 1 s on 4 vCPUs (Intel Xeon).", "Together these used 7.8 vCPU-hours."]}}